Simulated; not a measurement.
{"formula": "Sc2Zn2Sn", "space_group": "P4/mbm", "property": "relaxed structure and formation energy", "method": {"name": "r²SCAN", "program": "dft", "known_error": "On alloys and other crystals with few anions or none in our tests, it missed measured formation enthalpies by 0.05 eV per atom and volumes by 1.5% on average. Its competing phases and elements may have used any of our builds. Put on one zero, their energies agreed within 0.13 meV per atom in nine of ten, but about one magnetic run in fifty ended in another state."}, "notes": ["A learned potential took the relaxation's first steps, and DFT finished it. No distortion of lower symmetry was looked for, except any that an order of spins or orbitals brings, so the crystal may be unstable against one.", "The values with spin–orbit coupling rest on a further run, with no atom moved. All the others leave it out.", "The hull is built from a list of measured and predicted phases of these elements, in the same method. Most of those were relaxed by a learned potential and then loosely by DFT, which in a few left the potential's cell as it was.", "In our tests the cohesive energies of 22 transition metals missed by 0.4 eV per atom on average, and a compound carries its elements' errors in proportion.", "The states at the Fermi level are averaged over about 0.1 eV.", "The formation energy is relative to hcp Sc (ferromagnetic in r²SCAN, unlike the real metal; the moments lower that metal by about 40 meV per Sc atom), hcp Zn and grey Sn.", "Our list of phases has no other structure of this formula, so none was compared.", "r²SCAN puts grey tin, the reference for Sn, about 0.1 eV per atom too far below white tin, the metal (against the real difference in Mehl et al., arXiv:2010.07168). So a metal's formation energy can be about 0.1 eV too high for each Sn atom, as our fit to measured intermetallics also finds, with a wide scatter. That changes its energy above the hull only where elemental Sn is a competing phase."], "structure": {"cell": {"a": 6.817, "c": 4.192}, "sites": [["Sc", "4g", 0.168, 0.668, 0], ["Zn", "4h", 0.3751, 0.8751, 0.5], ["Sn", "2b", 0, 0, 0.5]], "relaxed_in": "r²SCAN", "before_relaxation": {"source": "a calculated one from the Alexandria database", "space_group": "P4/mbm", "cell": {"a": 6.883, "c": 4.186}, "sites": [["Sc", "4g", 0.1686, 0.6686, 0], ["Zn", "4h", 0.3748, 0.8748, 0.5], ["Sn", "2b", 0, 0, 0.5]]}}, "values": {"formation_energy_eV_per_atom": -0.497, "energy_above_hull_meV_per_atom": 39, "cohesive_energy_eV_per_atom": 3.35, "band_gap_eV": 0.0, "states_at_fermi_level_per_eV_per_atom": 0.36, "unenhanced_sommerfeld_coefficient_mJ_per_K2_per_mol_of_atoms": 0.84, "density_g_per_cm3": 5.79, "volume_Å3_per_atom": 19.48, "magnetic_order": "none", "formation_energy_with_spin_orbit_eV_per_atom": -0.497, "band_gap_with_spin_orbit_eV": 0.0, "states_at_fermi_level_with_spin_orbit_per_eV_per_atom": 0.36, "dimensions_of_bonding": 3, "is_polar": false, "nearest_neighbours_Å": {"Zn–Zn": 2.41, "Zn–Sn": 2.69, "Sc–Zn": 2.89}, "neighbours": {"Sc": "6 Zn (2 at 2.89 and 4 at 2.91 Å), 5 Sc (1 at 3.24 and 4 at 3.59 Å) and 4 Sn at 3.29 Å", "Zn": "1 Zn at 2.41 Å, 2 Sn at 2.69 Å and 6 Sc (2 at 2.89 and 4 at 2.91 Å)", "Sn": "4 Zn at 2.69 Å and 8 Sc at 3.29 Å [cuboctahedron]"}, "lowest_mixture_of_other_formulas": [{"formula": "ScZn3", "space_group": "Pnma", "share_of_atoms": 0.533, "formation_energy_eV_per_atom": -0.359, "structure_is_by_analogy": true}, {"formula": "Sc6Sn5", "space_group": "Ibam", "share_of_atoms": 0.314, "formation_energy_eV_per_atom": -0.729, "structure_is_from": "the Materials Project"}, {"formula": "Sc5Sn3", "space_group": "P6_3/mcm", "share_of_atoms": 0.152, "formation_energy_eV_per_atom": -0.753, "structure_is_from": "the Materials Project"}], "energy_above_that_mixture_meV_per_atom": 39}, "notes_on_the_results": {"notes": ["No lower state came from starting with parallel spins."]}, "run_times": {"relaxation_and_ground_state": ["The learned potential PET-MAD, first guess at the structure, which DFT may not use (10 atoms): 11 s on 4 vCPUs (AMD EPYC).", "r²SCAN single point, 5 runs (10 atoms): from 8 s (160 k-points, light settings) to 16 s (160 k-points, spin-polarised, light settings) on 4 vCPUs (Intel Xeon), summing to 65 s.", "r²SCAN relaxation (10 atoms, 192 k-points, 5 steps): 24 s on 4 vCPUs (Intel Xeon).", "r²SCAN relaxation (10 atoms, 432 k-points, 4 steps): 16 s on 16 vCPUs (Intel Xeon).", "r²SCAN single point with band energies (10 atoms, 216 k-points, bands at 115 k-points): 18 s on 16 vCPUs (Intel Xeon).", "r²SCAN single point with density of states (10 atoms, 108 k-points, 864-point k-mesh for the density of states): 23 s on 4 vCPUs (Intel Xeon).", "r²SCAN+SOC single point with density of states (10 atoms, 108 k-points, 864-point k-mesh for the density of states): 28 s on 16 vCPUs (Intel Xeon).", "Together these used 25 vCPU-minutes."]}}